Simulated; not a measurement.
{"formula": "Ca3Ag3Al8", "space_group": "Immm", "property": "Bader charges", "method": {"name": "r²SCAN, with Bader's analysis of the density", "program": "our DFT code", "known_error": "In our tests on over 100 crystals, our DFT code's and VASP's mean charges of an element differed by 0.01 e in the median, and by about 0.3 e at most, in perchlorates, where our DFT code's match a calculation with all the electrons."}, "notes": ["Sites are numbered by element in the order of the structure's list, and are given only where an element's atoms differ by 0.05 e or more.", "A Bader charge is not an oxidation state: in a salt it's usually smaller, and in an alloy it also counts how the atoms share the space.", "Our own script averages the atoms' charges, and gives any maximum of the density on a bond between two like atoms of a non-metal or metalloid to those atoms.", "Electrons between the atoms, as in an electride, count as an atom's unless the density has a maximum there."], "values": {"mean_charges_e": {"Ca": 1.34, "Ag": -1.16, "Al": -0.07}, "charges_of_unlike_sites_e": {"Ag1": -0.88, "Ag2": -1.29, "Al1": 0.1, "Al2": -0.24}, "mean_basin_volumes_Å3": {"Ca": 14.2, "Ag": 25.2, "Al": 20.5}}, "structure": {"cell": {"a": 4.401, "b": 10.127, "c": 12.664}, "sites": [["Ca", "2a", 0, 0, 0], ["Ca", "4i", 0, 0, 0.3045], ["Ag", "2d", 0.5, 0, 0.5], ["Ag", "4h", 0, 0.2035, 0.5], ["Al", "8l", 0, 0.2809, 0.1315], ["Al", "8l", 0, 0.3673, 0.3373]], "relaxed_in": "r²SCAN", "starting_structure": "a calculated one from the Alexandria database"}, "ground_state": {"method": "r²SCAN", "program": "our DFT code", "energy_above_hull_meV_per_atom": 30, "magnetic_order": "none"}, "run_times": {"this_property": ["Our DFT code, r²SCAN single point with Bader charges (14 atoms, 324 k-points): 12 s on 16 vCPUs (AMD EPYC)."]}}